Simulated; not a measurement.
{"formula": "CH3N5OZn", "space_group": "Pbcm", "property": "electric field gradients and quadrupole couplings", "method": {"name": "r²SCAN+rVV10", "program": "dft", "known_error": "In our tests on 74 crystals, 83 quadrupole couplings of various elements lay typically 10% from the measured ones, and within 25% four times in five, though small ones can be far off."}, "notes": ["The gradients are for atoms at rest. Vzz is the tensor's principal value of largest size. A coupling is the size of eQVzz/h, for the isotope's tabulated quadrupole moment Q (Stone, IAEA, INDC(NDS)-0833, 2021). A site's number counts its element's sites in the structure's order.", "Our tests had no ²H, and no ¹⁴N in a molecule. Where water or a CH₃, NH₃ or NH₄ group turns, a measured coupling is an average, and can be far smaller.", "The remaining notes are on the crystal's structure and ground state.", "The gap in r²SCAN+rVV10 is typically 20 to 30% too narrow, by our tests."], "caution": "Some of these results are doubtful; see the notes after them.", "values": {"sites": {"Zn": {"Vzz_1e21_V_per_m2": 2.57, "asymmetry": 0.02, "isotope": "67Zn", "quadrupole_coupling_size_MHz": 7.6, "highest_NQR_line_MHz": 2.28}, "C": {"Vzz_1e21_V_per_m2": 1.52, "asymmetry": 0.27}, "O": {"Vzz_1e21_V_per_m2": -12.4, "asymmetry": 0.92, "isotope": "17O", "quadrupole_coupling_size_MHz": 7.69, "highest_NQR_line_MHz": 2.06}, "N1": {"Vzz_1e21_V_per_m2": 6.87, "asymmetry": 0.07, "Vzz_axis": "at 49° to its shortest bond (to C)", "isotope": "14N", "quadrupole_coupling_size_MHz": 3.39, "highest_NQR_line_MHz": 2.61}, "N2": {"Vzz_1e21_V_per_m2": 6.75, "asymmetry": 0.03, "Vzz_axis": "at 25° to its shortest bond (to N)", "isotope": "14N", "quadrupole_coupling_size_MHz": 3.34, "highest_NQR_line_MHz": 2.53}, "N3": {"Vzz_1e21_V_per_m2": -8.03, "asymmetry": 0.78, "Vzz_axis": "at 49° to its shortest bond (to N)", "isotope": "14N", "quadrupole_coupling_size_MHz": 3.97, "highest_NQR_line_MHz": 3.75}, "N4": {"Vzz_1e21_V_per_m2": -9.15, "asymmetry": 0.35, "Vzz_axis": "along c", "isotope": "14N", "quadrupole_coupling_size_MHz": 4.52, "highest_NQR_line_MHz": 3.79}, "N5": {"Vzz_1e21_V_per_m2": -8.82, "asymmetry": 0.56, "Vzz_axis": "at 50° to its shortest bond (to N)", "isotope": "14N", "quadrupole_coupling_size_MHz": 4.36, "highest_NQR_line_MHz": 3.88}, "H1": {"Vzz_1e21_V_per_m2": 4.45, "asymmetry": 0.08, "isotope": "2H", "quadrupole_coupling_size_MHz": 0.307, "highest_NQR_line_MHz": 0.236}, "H2": {"Vzz_1e21_V_per_m2": 3.29, "asymmetry": 0.22, "isotope": "2H", "quadrupole_coupling_size_MHz": 0.227, "highest_NQR_line_MHz": 0.183}, "H3": {"Vzz_1e21_V_per_m2": 3.27, "asymmetry": 0.22, "isotope": "2H", "quadrupole_coupling_size_MHz": 0.226, "highest_NQR_line_MHz": 0.182}}}, "structure": {"cell": {"a": 6.252, "b": 10.347, "c": 6.512}, "sites": [["Zn", "4d", 0.25, 0.2135, 0.25], ["C", "4d", 0.0489, 0.4753, 0.25], ["O", "4c", 0.4008, 0.25, 0], ["N", "4d", 0.0192, 0.3467, 0.25], ["N", "4d", 0.1441, 0.0333, 0.25], ["N", "4d", 0.1959, 0.828, 0.25], ["N", "4d", 0.2372, 0.5357, 0.25], ["N", "4d", 0.2912, 0.9378, 0.25], ["H", "4c", 0.5545, 0.25, 0], ["H", "4d", 0.2415, 0.6337, 0.25], ["H", "4d", 0.3769, 0.4854, 0.25]], "relaxed_in": "r²SCAN+rVV10", "starting_structure": "a measured one from the Crystallography Open Database"}, "ground_state": {"method": "r²SCAN+rVV10", "program": "dft", "energy_above_hull_meV_per_atom": 152, "magnetic_order": "none"}, "notes_on_the_results": {"notes": ["By Löwdin's projections, N3's p orbital along the axis of Vzz holds 1.46 electrons, and the two across it 1.09 each on average; N4's p orbital along the axis of Vzz holds 1.71 electrons, and the two across it 1.28 each on average; N5's p orbital along the axis of Vzz holds 1.47 electrons, and the two across it 1.06 each on average. These counts move charge from anions to cations, so they compare only between sites with like neighbours, and to about 0.03 electron. In our tests such counts followed large changes of a gradient, but not always those of about 10%.", "Where the asymmetry is near 1, Vzz's sign and axis say little."]}, "run_times": {"this_property": ["r²SCAN+rVV10 single point with electric field gradients (44 atoms, 90 k-points): 17 s on 16 vCPUs (AMD EPYC).", "r²SCAN+rVV10 single point (44 atoms, 90 k-points): 23 s on 16 vCPUs (AMD EPYC).", "Together these used 11 vCPU-minutes."]}}